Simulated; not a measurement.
{"formula": "Ba2Mg6Ga3", "space_group": "P-62m", "property": "plasma frequency and Fermi velocity", "method": {"name": "r²SCAN", "program": "The DFT code and BoltzTraP2 26.3.1", "known_error": "In our tests on 28 metals, its plasma frequencies missed the measured ones by 13% in the median and were mostly too high, most of all in the magnets Fe and FeSn, at 1.7 and 2.6 times the measured."}, "notes": ["BoltzTraP2 interpolated the bands from 405 irreducible k-points. The sums over the Fermi surface are at 300 K, without spin–orbit coupling. The plasma frequency is Drude's, unscreened. All electrons are taken to have one mean free path λ, which isn't calculated. Correlations that make electrons heavier are left out."], "values": {"plasma_frequency_eV": 3.19, "rms_fermi_velocity_1e5_m_per_s": 4.12, "resistivity_times_mean_free_path_1e-16_ohm_m2": 21.1, "lowest_plasma_frequency_eV": 2.26, "highest_plasma_frequency_eV": 4.51, "resistivity_times_mean_free_path_along_best_axis_1e-16_ohm_m2": 11.0, "resistivity_times_mean_free_path_along_worst_axis_1e-16_ohm_m2": 39.0}, "structure": {"cell": {"a": 8.653, "c": 4.684}, "sites": [["Ba", "2c", "1/3", "2/3", 0], ["Mg", "3f", 0.2048, 0, 0], ["Mg", "3g", 0.7103, 0, 0.5], ["Ga", "3g", 0.3681, 0, 0.5]], "relaxed_in": "r²SCAN", "starting_structure": "a calculated one from the Alexandria database"}, "ground_state": {"method": "r²SCAN", "program": "dft", "energy_above_hull_meV_per_atom": 71, "magnetic_order": "none"}, "notes_on_the_results": {"notes": ["The plasma frequency is 2.26 eV in the ab plane and 4.51 along c, with a root mean square of 3.19. On their own k-mesh, these sums have 0.63 states per eV and atom at the Fermi level.", "The resistivity times λ is 39.0 × 10⁻¹⁶ Ω m² in the ab plane and 11.0 along c, with a harmonic mean of 21.1."]}, "run_times": {"this_property": ["r²SCAN single point with band energies (11 atoms, 225 k-points, bands at 42 k-points): 24 s on 4 vCPUs (AMD EPYC).", "r²SCAN single point with band energies, 6 runs (11 atoms, 225 k-points): from 12 s (bands at 80 k-points) to 34 s (bands at 405 k-points) on 16 vCPUs (AMD EPYC), summing to 2.3 min.", "BoltzTraP2, band interpolation and Boltzmann transport, 4 runs (11 atoms, 8 bands): from 3 s (80 irreducible k-points) to 8 s (405 irreducible k-points) on 4 vCPUs (AMD EPYC), summing to 23 s.", "Together these used 40 vCPU-minutes."]}}